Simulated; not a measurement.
{"formula": "MgS", "space_group": "Fm-3m", "property": "point defect", "of": {"defect": "Al on Mg's site"}, "method": {"name": "HSE06 supercell at one k-point, with the atoms held where r²SCAN left them after a search in PBEsol, and corrected for its size", "program": "VASP 6.6.1, with our DFT code for the band gap and the permittivities, and pydefect 0.10.1 for the correction", "known_error": "Twenty donors' levels were 0.13 eV from measured ones on average, but the eight deeper than 0.1 eV were 0.3 off and the worst 1.2."}, "notes": ["Charges from +1 to −1 were calculated, in a supercell of 54 atoms whose images lie 11.0 Å apart. There, at one mean-value k-point, away from Γ, VASP relaxed eight defect structures with PBEsol, and then, with r²SCAN, the best at each charge that the defect held. A relaxation stops, often at its first step in the second functional, once it is predicted to gain under 4 meV more in the first or 8 meV in the second, and that gain is counted. One that runs out of steps may have up to 50 meV left. The size correction (after Kumagai and Oba) uses a static permittivity of 14.5.", "Only the nearest neighbours are listed, so longer bonds may be left out.", "The remaining notes are on the crystal's structure and ground state.", "The gap in r²SCAN is typically 20 to 30% too narrow, by our tests."], "caution": "Some of these results are doubtful; see the notes after them.", "structure": {"cell": {"a": 5.204}, "sites": [["Mg", "4a", 0, 0, 0], ["S", "4b", 0.5, 0.5, 0.5]], "relaxed_in": "r²SCAN", "starting_structure": "a measured one from the Crystallography Open Database"}, "values": {"host_band_gap_eV": 3.81, "stable_charges": null, "transition_levels": [{"charges": "+1/0", "above_valence_band_eV": null, "below_conduction_band_eV": null}, {"charges": "0/-1", "above_valence_band_eV": null, "below_conduction_band_eV": null}]}, "ground_state": {"method": "r²SCAN", "program": "our DFT code", "energy_above_hull_meV_per_atom": 0, "magnetic_order": "none"}, "notes_on_the_results": {"notes": ["VASP then ran HSE06 on four of the defect's structures and on the perfect cell, with the atoms held. Those are the states that were stable in r²SCAN or might become so, and the hybrid hasn't tested any other charge. The valence-band top is the perfect cell's highest level, moved by r²SCAN's step from its k-point to the true top, and the gap of 3.8 eV is HSE06's by our DFT code.", "As the Fermi level rises through the gap, the defect's charge seems to go from +1 to 0, then −1. (+1/0) isn't settled: at a charge of 0, the study in r²SCAN, with self-interaction taken out, traps its electron, and the hybrid binds it less than that study does, and by under 0.6 eV if at all, on a structure from that study. Whatever that state's energy, the charges +1 and −1 cross 3.44 eV above the valence-band top and 0.36 eV below the conduction-band bottom, so the donor level is at least that deep. (0/−1) isn't settled: at a charge of 0, the study in r²SCAN, with self-interaction taken out, traps its electron, and the hybrid binds it less than that study does, and by under 0.6 eV if at all, on a structure from that study. The charge of −1 may not be stable at all, since the state at a charge of 0 may lie lower.", "Counting from the valence-band top, the study from r²SCAN's energies, in the same gap, has (+1/0) at 3.00 eV. That study's energy at a charge of 0 isn't plain r²SCAN's, whose self-interaction tends to spread a carrier. The trapped electron's energy is taken from its orbital, as calculated in the same structure without that carrier. Not all of that study's levels are settled.", "At a charge of +1, it has 6 S at 2.47 Å, where Mg had 6 S at 2.60 Å. At a charge of −1, it has 6 S at 2.69 Å, where Mg had 6 S at 2.60 Å.", "With self-interaction taken out, the study in r²SCAN traps an electron 0.81 eV from the conduction-band bottom, at a charge of 0. Methods can differ by half an eV or more on such a carrier, even on one structure.", "These further numbers aren't settled. A state at a charge of 0 isn't counted, since a carrier is bound less than in r²SCAN with its self-interaction taken out. If it is counted, then by HSE06's own states, at +1, 0 and −1, (+1/0) lies 0.47 eV below the conduction-band bottom, and (0/−1) lies 0.26 eV below the conduction-band bottom.", "No starting structure put a second electron into the first one's distortion, so a state with two may lie lower than any here, which would deepen its level or add one.", "HSE06 often makes so wide a gap too narrow, by a few tenths of an eV or, in the widest, by over 2 eV, so levels may lie further from one edge or both than is given, and one just inside the true gap may be missed.", "The remaining notes are on the crystal's structure and ground state.", "Learned potentials relaxed some other structures of this formula and put them higher, and DFT didn't calculate them, so one may still be lower."]}, "run_times": {"this_property": ["Our DFT code, r²SCAN single point (2 atoms, 6×6×6 k-mesh): 3 s on 4 vCPUs (Intel Xeon).", "Our DFT code, HSE06 single point with band energies (2 atoms, 5×5×5 k-mesh, bands at 3 k-points): 2 s on 16 vCPUs (AMD EPYC 9R45).", "Our DFT code, r²SCAN single point with band energies (2 atoms, 8×8×8 k-mesh, bands at 4 k-points): 6 s on 4 vCPUs (Intel Xeon).", "Our DFT code, r²SCAN DFPT Γ-point phonons, permittivity and Born charges with their ground state (2 atoms, 6×6×6 k-mesh, 6×6×6 k-mesh for the density and further k-points of its own for the field's response): 13 s on 4 vCPUs (Intel Xeon).", "pydefect, finite-size charge corrections, 13 runs: 2 to 3 s each on 4 vCPUs, summing to 29 s.", "Its runs, timed or not, include those on the perfect crystal, and the semilocal search for the defect's structures."]}}